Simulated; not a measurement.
{"formula": "Y3O3S", "space_group": "R-3", "property": "refractive index and optical absorption", "method": {"name": "r²SCAN by independent particles, moved to HSE06's gap, without excitons, local fields, phonons or spin–orbit coupling", "program": "dft", "known_error": "In our tests on 54 crystals with direct gaps over 1.2 eV, it missed the refractive index measured below the gap by 3% on average, while Abbe numbers were about a quarter too high, and absorption near the edge was often only half the measured."}, "notes": ["The onsets share the error of HSE06's gap. In our tests on 150 semiconductors to which it gave 1 to 4 eV, HSE06 missed the measured gap by 0.3 eV on average, and was up to about 1 eV too narrow in ionic ones.", "Coordinates of k are in the reciprocal axes of the conventional cell."], "structure": {"cell": {"a": 6.538, "c": 19.648}, "sites": [["Y", "18f", -0.0003, 0.3337, 0.427], ["O", "18f", 0.0009, 0.6695, 0.1228], ["S", "6c", 0, 0, 0.3332]], "relaxed_in": "r²SCAN", "starting_structure": "a calculated one from the Alexandria database"}, "values": {"refractive_index_at_long_wavelengths": 2.43, "electronic_permittivity": 5.89, "refractive_index_at_589_nm": 3.08, "refractive_index_at_589_nm_by_polarisation": {"across c": 3.08, "along c": 3.1}, "birefringence_at_long_wavelengths": 0.076, "birefringence_at_589_nm": 0.024, "abbe_number": null, "onset_of_direct_absorption_at_1_per_μm_eV": 1.83, "onset_above_band_gap_eV": 0.44, "onset_of_direct_absorption_at_10_per_μm_eV": 1.99, "direct_absorption_at_589_nm_per_μm": 22, "efficiency_of_an_ideal_solar_cell_0.5_μm_thick_by_direct_absorption_percent": 18.5}, "ground_state": {"method": "r²SCAN", "program": "dft", "energy_above_hull_meV_per_atom": 28, "magnetic_order": "none"}, "notes_on_the_results": {"notes": ["Every transition is moved up by 0.49 eV, which makes the least direct gap 1.79 eV, as in HSE06. The band gap in HSE06 is 1.39 eV, and without phonons nothing is absorbed between the two.", "The transition across r²SCAN's least direct gap, at the zone-boundary point k = (0, 0, 1.5), is weak: its Kane energy 2|p|²/m is 0.22 eV, as a mean over polarisations (0.00 across c and 0.67 along c). No transition at that point up to 3.0 eV higher has a mean Kane energy of 1 eV.", "Some polarisation reaches 1 per μm at 1.79 eV, and at 1.94 eV all of them do, a spread of 0.15 eV. By axis, it is first reached at 1.94 eV across c and 1.79 eV along c.", "Up to 9 eV, the mean ε₂, smoothed, has peaks of 6.3 at 2.5 eV, 4.3 at 6.1 eV and 8.1 at 8.6 eV.", "Light of 589 nm lies above the direct gap, so the index there is the real part of a complex one, which we haven't tested and which can change fast with the wavelength. The mean index doesn't rise from 656 nm to 486, where it is 3.10 and 2.20, so it has no Abbe number.", "Sunlight (AM1.5G) offers 33.3 mA/cm² above the band gap of 1.39 eV, of which a film 500 nm thick on a mirror, with no reflection at its front, absorbs 18.6 by direct transitions. With only the radiative loss of a perfect absorber with that gap, a film's efficiency would be 18.5%. With so indirect a gap a real film also absorbs with a phonon's help, as silicon does, and could be far more efficient.", "The remaining notes are on the crystal's structure and ground state.", "At its size, the gap in r²SCAN is typically 20 to 40% too narrow, by our tests, and can be under half the real one."]}, "run_times": {"this_property": ["HSE06 single point with band energies (14 atoms, 4×4×4 k-mesh, bands at 2 k-points): 26 s on 16 vCPUs (AMD EPYC).", "r²SCAN single point with independent-particle optics, 2 runs (14 atoms, 196 k-points): 21 s (1 k-point for the optics, 50 empty bands) and 5.3 min (79 empty bands) on 4 vCPUs (AMD EPYC).", "Together these used 30 vCPU-minutes."]}}